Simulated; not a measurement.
{"formula": "Rb3CeF8", "space_group": "I4/mmm", "property": "band gap", "method": {"name": "HSE06, without phonons or spin–orbit coupling", "program": "dft", "known_error": "We have no test on such magnets, and in our tests on 44 magnetic insulators of 3d metals HSE06 missed the measured gap by 0.7 eV on average."}, "notes": ["The least direct gap is taken within one spin.", "Coordinates of k are in the reciprocal axes of the conventional cell.", "The remaining notes are on the crystal's structure and ground state.", "r²SCAN leaves the 4f electron of trivalent Ce at the Fermi level, which can make an insulator a metal. A partly filled 4f shell has several states in r²SCAN, and a calculation can end in one that is up to 0.1 eV per atom above the lowest.", "Without a U, r²SCAN can turn an insulating oxide or halide with moments into a metal.", "r²SCAN can give a metal moments that are too large, or that the real one lacks, and can choose the wrong order."], "values": {"band_gap_eV": 0.31, "gap_type": "indirect", "valence_top_at": "Γ", "conduction_bottom_at": "zone-boundary point k = (0.5, 0.5, 0.5)", "least_direct_gap_eV": 0.43, "least_direct_gap_at": "Γ", "sizes_of_the_largest_moments_within_atomic_spheres_μB": {"F": 0.14}}, "structure": {"cell": {"a": 6.181, "c": 12.467}, "sites": [["Rb", "2a", 0, 0, 0], ["Rb", "4d", 0, 0.5, 0.25], ["Ce", "2b", 0, 0, 0.5], ["F", "16m", 0.2103, 0.2103, 0.3931]], "relaxed_in": "r²SCAN", "starting_structure": "a calculated one from the Alexandria database"}, "ground_state": {"method": "r²SCAN", "program": "dft", "energy_above_hull_meV_per_atom": 66, "band_gap_eV": 0.0, "magnetic_order": "ferromagnetic", "kind_of_order_is_decided_in_this_method": false}, "notes_on_the_results": {"notes": ["Both edges belong to the minority spin.", "The remaining notes are on the crystal's structure and ground state.", "The ground state's Fermi level lies about 0.1 eV below a gap of about 3.0 eV, with 1 hole between them for every 12 atoms."]}, "run_times": {"this_property": ["HSE06 single point with band energies, 2 runs (12 atoms, 75 k-points, spin-polarised): 2.8 min (bands at 5 k-points) and 4.8 min (bands at 3 k-points) on 16 vCPUs (Intel Xeon).", "PBEsol+U single point (12 atoms, 16 k-points, spin-polarised): 10 s on 4 vCPUs (Intel Xeon).", "HSE06 single point (12 atoms, 75 k-points, spin-polarised): 1.9 min on 16 vCPUs (Intel Xeon).", "Together these used 2.5 vCPU-hours."]}}